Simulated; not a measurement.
{"formula": "CaMnGe2O7", "space_group": "C2", "property": "magnetic ordering temperature, exchange couplings and magnons", "method": {"name": "r²SCAN+U (U = 1.7 eV on Mn) fit to collinear orders' energies, with a classical Monte Carlo", "program": "The DFT code and UppASD 6.0.2", "known_error": "On oxides and fluorides with a U it was mostly too low, and came within a quarter of the measured ordering temperature for 7 of 9 in our first test but only 1 of 11 in a second, where it gave 0.1 to 2 times the measured one, and it was far too high for a ferromagnetic iodide."}, "notes": ["These values belong to the calculated collinear order, which may well not be the real one, and another order would have others.", "The couplings are from the energies of collinear orders, with the relaxed crystal held. 10 runs were made, in cells of up to 22 atoms. The k-meshes have 36 to 45 points.", "They are fitted to E = −Σ J e·e over pairs of unit vectors, so a positive J favours parallel spins. There are 5 couplings, out to 7.6 Å, which take in those of longer bonds. The fit has no separate term for one bond within that reach, at 7.49 Å, so its coupling is either missing or taken in by others. They have as many terms as there are energies, so nothing tests the fit.", "The model leaves out anisotropy, which can hold a collinear order against a small gain.", "The Curie–Weiss temperature is much rougher than an ordering temperature, and can have the wrong sign where couplings compete.", "A coupling's neighbours are the number of such pairs that an atom of its first site has, on average.", "With the same couplings, quantum spins S would have mean-field and Curie–Weiss temperatures (S + 1)/S times as large as these classical ones.", "With a U the couplings and magnons may still be too strong. Classical spins order too low, which can hide that in the temperature.", "The remaining notes are on the crystal's structure and ground state.", "In our tests on oxides, the gap in r²SCAN with a U missed measured ones by 0.5 eV on average, and was about as often too wide as too narrow.", "r²SCAN+U can choose the wrong magnetic order, or give one to a crystal that really has none."], "caution": "The crystal's structure or ground state is in some doubt; see the notes after the results.", "values": {"curie_temperature_K": null, "mean_field_temperature_K": null, "curie_weiss_temperature_K": 8.3, "model_keeps_the_order": false, "magnon_bandwidth_meV": null, "mean_spins_with_what_they_induce_μB": {"Mn": 3.0}, "chief_couplings": [{"pair": "Mn–Mn", "distance_Å": 4.7, "neighbours": 2, "J_meV": -0.57}, {"pair": "Mn–Mn", "distance_Å": 5.34, "neighbours": 4, "J_meV": 0.33}, {"pair": "Mn–Mn", "distance_Å": 6.72, "neighbours": 4, "J_meV": 0.55}, {"pair": "Mn–Mn", "distance_Å": 6.79, "neighbours": 2, "J_meV": -0.03}, {"pair": "Mn–Mn", "distance_Å": 7.57, "neighbours": 2, "J_meV": -0.09}]}, "structure": {"cell": {"a": 6.794, "b": 8.246, "c": 4.703, "beta": 99.88}, "sites": [["Ca", "2a", 0, 0, 0], ["Mn", "2a", 0, 0.599, 0], ["Ge", "4c", 0.2238, 0.2663, 0.4265], ["O", "2b", 0, 0.1752, 0.5], ["O", "4c", 0.1113, 0.7757, 0.2464], ["O", "4c", 0.1796, 0.4443, 0.2268], ["O", "4c", 0.2081, 0.6077, 0.786]], "relaxed_in": "r²SCAN+U (U = 1.7 eV on Mn)", "starting_structure": "a calculated one from the Alexandria database"}, "ground_state": {"method": "r²SCAN+U", "program": "dft", "energy_above_hull_meV_per_atom": 84, "magnetic_order": "ferromagnetic", "kind_of_order_is_decided_in_this_method": false}, "notes_on_the_results": {"notes": ["All of one atom's couplings add up to: Mn +2.15 meV.", "Cooled in UppASD, the model ends in a spiral with a period of about 12 Å, 0.15 meV per spin below this order. That gain is 12.6% of the cooled state's energy. In that state the Mn–Mn pairs at 4.70 Å that are parallel in this order have a mean cosine of −0.22, and the Mn–Mn pairs at 5.34 Å that are parallel in this order have a mean cosine of +0.22.", "In a classical Monte Carlo (UppASD) the cooled state orders at 5.3 K, against 9.4 K in mean field. Since that state isn't the collinear order that was calculated, neither of its temperatures is given as a value.", "The remaining notes are on the crystal's structure and ground state.", "The magnetic order is undecided, since the lowest states are too close to rank with confidence."]}, "run_times": {"this_property": ["r²SCAN+U single point, 6 runs (22 atoms, spin-polarised): from 18 s to 31 s (both of those: 36 k-points) on 4 vCPUs (AMD EPYC), summing to 2.5 min.", "r²SCAN+U single point, 4 runs (22 atoms, spin-polarised): from 10 s (40 k-points) to 17 s (45 k-points) on 16 vCPUs (AMD EPYC), summing to 55 s.", "UppASD, classical Heisenberg Monte Carlo temperature scan with the model's ground state (1 spin and 7 couplings per cell, supercells of some thousands of spins): 13 s on 16 vCPUs (Intel Xeon).", "Together these used 28 vCPU-minutes."]}}